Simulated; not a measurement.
{"formula": "Ba2MgAs2", "space_group": "Cmc2_1", "property": "point defect", "of": {"defect": "C on As's site", "site": ["As", "4a", 0, 0.168, 0.7135]}, "method": {"name": "HSE06 supercell at one k-point, with the atoms held where r²SCAN+rVV10 left them after a search in PBEsol, and corrected for its size", "program": "VASP 6.6.1, with our DFT code for the band gap and the permittivities, and pydefect 0.10.1 for the correction"}, "notes": ["Charges from +1 to −1 were calculated, in a supercell of 50 atoms whose images lie 12.1 Å apart. There, at one mean-value k-point, away from Γ, VASP relaxed eleven defect structures with PBEsol, and then, with r²SCAN+rVV10, the best at each charge that the defect held. A relaxation stops, often at its first step in the second functional, once it is predicted to gain under 4 meV more in the first or 8 meV in the second, and that gain is counted. One that runs out of steps may have up to 50 meV left. The size correction (after Kumagai and Oba) uses a static permittivity of 15.2 to 15.7 by axis. Of two sites it is on the one that is lowest at a charge of −1, by 0.67 eV in PBEsol. Its other charges were started only there, and on another site its levels may differ.", "Each charge's spin was chosen at a k-point that splits degenerate levels, and in PBEsol unless another came close there, so a higher one may be the true one. Only the nearest neighbours are listed, so longer bonds may be left out.", "The remaining notes are on the crystal's structure and ground state.", "The gap in r²SCAN+rVV10 is typically 20 to 30% too narrow, by our tests."], "caution": "Some of these results are doubtful; see the notes after them.", "structure": {"cell": {"a": 4.58, "b": 17.3, "c": 8.138}, "sites": [["Ba", "4a", 0, 0.0422, 0], ["Ba", "4a", 0, 0.2037, 0.3275], ["Mg", "4a", 0, 0.4072, 0.1411], ["As", "4a", 0, 0.168, 0.7135], ["As", "4a", 0, 0.4437, 0.8031]], "relaxed_in": "r²SCAN+rVV10", "starting_structure": "a calculated one from the Open Quantum Materials Database"}, "values": {"host_band_gap_eV": 1.46, "stable_charges": [1, 0, -1], "transition_levels": [{"charges": "+1/0", "above_valence_band_eV": 0.09, "below_conduction_band_eV": 1.37}, {"charges": "0/-1", "above_valence_band_eV": 0.87, "below_conduction_band_eV": 0.6}]}, "ground_state": {"method": "r²SCAN+rVV10", "program": "our DFT code", "energy_above_hull_meV_per_atom": 0, "magnetic_order": "none"}, "notes_on_the_results": {"notes": ["VASP then ran HSE06 on three of the defect's structures and on the perfect cell, with the atoms held. Those are the states that were stable in r²SCAN or might become so, and the hybrid hasn't tested any other charge. The valence-band top is the perfect cell's highest level, moved by r²SCAN's step from its k-point to the true top, and the gap of 1.5 eV is HSE06's by our DFT code.", "As the Fermi level rises through the gap, the defect's charge goes from +1 to 0, then −1. (+1/0) lies 0.09 eV above the valence-band top and 1.37 eV below the conduction-band bottom. (0/−1) lies 0.87 eV above the valence-band top and 0.60 eV below the conduction-band bottom.", "Counting from the valence-band top, the study from r²SCAN+rVV10's energies, in the same gap, has (+1/0) at 0.05 eV; (0/−1) at 0.87 eV.", "At a charge of −1, it has 2 Mg at 2.29 Å and 4 Ba at 2.92 to 3.10 Å, where As had 2 Mg at 2.70 Å and 4 Ba at 3.19 to 3.32 Å. At a charge of 0, with one unpaired electron and 73% of the atoms' spin on one C, it has 2 Mg at 2.33 Å and 2 Ba at 2.80 to 2.83 Å, where As had 2 Mg at 2.70 Å and 4 Ba at 3.19 to 3.32 Å (of which 2 Ba are now 3.54 to 3.58 Å away), and lies 0.4 Å off the site. At a charge of +1, with two unpaired electrons and 76% of the atoms' spin on one C, it has 2 Mg at 2.32 Å and 2 Ba at 2.92 Å, where As had 2 Mg at 2.70 Å and 4 Ba at 3.19 to 3.32 Å (of which 2 Ba are now 3.85 Å away), and lies 0.6 Å off the site.", "The level (+1/0) lies so near the valence-band top that the charge +1 may not be stable.", "Another form of this crystal is 2 meV per atom lower, so this one may be unstable to a distortion that this supercell can't hold."], "on_the_method": {"known_error": "Only two deep acceptors' levels were checked, which were 0.06 and 0.13 eV deeper than measured."}}, "run_times": {"this_property": ["Our DFT code, r²SCAN single point, 2 runs (10 atoms): 12 s (36 k-points) and 25 s (144 k-points) on 4 vCPUs (AMD EPYC).", "Our DFT code, r²SCAN single point with band energies, 2 runs (10 atoms, 36 k-points): 18 s (bands at 17 k-points) and 36 s (bands at 62 k-points) on 4 vCPUs (AMD EPYC).", "Our DFT code, HSE06 single point with band energies (10 atoms, 48 k-points, bands at 2 k-points): 2.8 min on 16 vCPUs (AMD EPYC).", "Our DFT code, r²SCAN single point with band energies (10 atoms, 80 k-points, bands at 4 k-points): 18 s on 4 vCPUs (AMD EPYC).", "Our DFT code, r²SCAN DFPT Γ-point phonons, permittivity and Born charges with their ground state (10 atoms, 80 k-points, further k-points of its own for the field's response): 79 s on 16 vCPUs (AMD EPYC).", "pydefect, finite-size charge corrections, 12 runs: 2 to 3 s each on 4 vCPUs, summing to 25 s.", "Its runs, timed or not, include those on the perfect crystal, and the semilocal search for the defect's structures."]}}